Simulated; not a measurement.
{"formula": "SrWF5", "space_group": "C2/c", "property": "magnetic ordering temperature, exchange couplings and magnons", "method": {"name": "r²SCAN+U (U = 3 eV on W) fit to collinear orders' energies, with a classical Monte Carlo", "program": "The DFT code and UppASD 6.0.2", "known_error": "On oxides and fluorides with a U it was mostly too low, and came within a quarter of the measured ordering temperature for 7 of 9 in our first test but only 1 of 11 in a second, where it gave 0.1 to 2 times the measured one, and it was far too high for a ferromagnetic iodide."}, "notes": ["These values belong to the calculated collinear order, which may well not be the real one, and another order would have others.", "The couplings are from the energies of collinear orders, with the relaxed crystal held. 16 runs were made, in cells of up to 28 atoms. The k-meshes have 20 to 45 points.", "The model leaves out anisotropy, which can hold a collinear order against a small gain.", "The Curie–Weiss temperature is much rougher than an ordering temperature, and can have the wrong sign where couplings compete.", "A coupling's neighbours are the number of such pairs that an atom of its first site has, on average.", "With the same couplings, quantum spins S would have mean-field and Curie–Weiss temperatures (S + 1)/S times as large as these classical ones.", "With a U the couplings and magnons may still be too strong. Classical spins order too low, which can hide that in the temperature.", "The values leave out spin–orbit coupling.", "The remaining notes are on the crystal's structure and ground state.", "The gap in r²SCAN+U may be too narrow, but a U on Mo or W can also open a gap in a crystal that is really a metal.", "The magnetic orders were compared without spin–orbit coupling, which is strong on W, and can change which is lowest.", "r²SCAN+U can choose the wrong magnetic order, or give one to a crystal that really has none."], "caution": "Some of these results are doubtful; see the notes after them.", "structure": {"cell": {"a": 9.651, "b": 7.013, "c": 8.029, "beta": 114.4}, "sites": [["Sr", "4e", 0, 0.4621, 0.25], ["W", "4a", 0, 0, 0], ["F", "4e", 0, 0.0935, 0.25], ["F", "8f", 0.0074, 0.295, 0.9741], ["F", "8f", 0.2318, 0.0222, 0.6186]], "relaxed_in": "r²SCAN+U (U = 3 eV on W)", "starting_structure": "a calculated one from the Alexandria database"}, "values": {"neel_temperature_K": null, "mean_field_temperature_K": null, "curie_weiss_temperature_K": -5.4, "model_keeps_the_order": false, "magnon_bandwidth_meV": null, "mean_spins_with_what_they_induce_μB": {"W": 3.0}, "chief_couplings": [{"pair": "W–W", "distance_Å": 4.01, "neighbours": 2, "spins": "opposed", "J_meV": -0.8}, {"pair": "W–W", "distance_Å": 5.97, "neighbours": 6, "spins": "67% opposed", "J_meV": 0.03}, {"pair": "W–W", "distance_Å": 5.97, "neighbours": 2, "spins": "parallel", "J_meV": 0.01}, {"pair": "W–W", "distance_Å": 7.01, "neighbours": 2, "spins": "parallel", "J_meV": 0.0}, {"pair": "W–W", "distance_Å": 8.03, "neighbours": 2, "spins": "parallel", "J_meV": 0.0}, {"pair": "W–W", "distance_Å": 8.08, "neighbours": 4, "spins": "opposed", "J_meV": 0.0}]}, "ground_state": {"method": "r²SCAN+U", "program": "dft", "energy_above_hull_meV_per_atom": 48, "magnetic_order": "antiferromagnetic"}, "notes_on_the_results": {"notes": ["They are fitted to E = −Σ J e·e over pairs of unit vectors, so a positive J favours parallel spins. There are 7 couplings, out to 8.1 Å, which take in those of longer bonds. The fit misses the energies by 0.00 meV per spin, where those energies span 1.7 meV per spin.", "All of one atom's couplings add up to: W +1.58 meV. In such a sum each counts as positive where it favours this order. In the model, parallel spins lie 1.5 meV per spin above this order, with the structure held.", "Cooled in UppASD, the model ends in another collinear order, 0.02 meV per spin below this order. That gain is 2.5% of the cooled state's energy. In that state the W–W pairs at 5.97 Å that are opposed in this order have a mean cosine of +1.00, and the W–W pairs at 5.97 Å that are parallel in this order have a mean cosine of −1.00.", "In a classical Monte Carlo (UppASD) the cooled state orders at 0.97 K, against 6.3 K in mean field. Since that state isn't the collinear order that was calculated, neither of its temperatures is given as a value. Its couplings of over a twentieth of the strongest join the spins only into chains. The Monte Carlo's figure then rests on what little holds the order together, and on the shape of the sample that was simulated, so it isn't given as a value. Whether and where the real crystal orders would also depend on quantum fluctuations and on the anisotropy, which is left out.", "The remaining notes are on the crystal's structure and ground state.", "The lowest calculated mixture of competing phases rests on the fitted energy of W, with which that metal's compounds are usually off by 0.1 eV for each of its atoms, and seldom by over 0.3. Alloys and other metal-rich compounds of W are left out in r²SCAN+U, and one of them might lower the mixture."]}, "run_times": {"this_property": ["r²SCAN+U single point, 15 runs (spin-polarised): from 9 s (14 atoms, 45 k-points) to 16 s (28 atoms, 20 k-points) on 16 vCPUs (AMD EPYC), summing to 3.3 min.", "r²SCAN+U single point (14 atoms, 45 k-points, spin-polarised): 15 s on 4 vCPUs (AMD EPYC).", "UppASD, classical Heisenberg Monte Carlo temperature scan with the model's ground state (2 spins and 18 couplings per cell, supercells of some thousands of spins): 38 s on 16 vCPUs (AMD EPYC).", "Together these used 64 vCPU-minutes."]}}